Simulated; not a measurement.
{"formula": "Y4US7", "space_group": "Cm", "property": "band gap", "method": {"name": "HSE06, without phonons or spin–orbit coupling", "program": "dft", "known_error": "In our tests HSE06 left no gap in two magnets that are measured to have one of about 1 eV or more."}, "notes": ["The calculation keeps the crystal's symmetry, so it could miss a gap that needs orbitals or charges to order, or atoms to pair.", "The remaining notes are on the crystal's structure and ground state.", "A partly filled 5f shell has several states in r²SCAN, and a calculation can end in one that is up to 0.1 eV per atom above the lowest, with another gap and another ranking of the magnetic orders. In our tests, r²SCAN's volumes for metals with moments on uranium ran from 4% too small to 7% too large.", "DFT can miss strong correlation in the 5f bands of uranium, so the real states at the Fermi level may be quite different.", "r²SCAN can give a metal moments that are too large, or that the real one lacks, and can choose the wrong order."], "caution": "The crystal's structure or ground state is in some doubt; see the notes after the results.", "values": {"band_gap_eV": 0.0}, "structure": {"cell": {"a": 12.973, "b": 3.814, "c": 11.681, "beta": 104.68}, "sites": [["Y", "2a", 0, 0, 0], ["Y", "2a", 0.1126, 0, 0.4167], ["Y", "2a", 0.3001, 0, 0.1838], ["Y", "2a", 0.7001, 0, 0.8142], ["U", "2a", 0.8873, 0, 0.5765], ["S", "2a", 0.0432, 0, 0.7867], ["S", "2a", 0.2545, 0, 0.6469], ["S", "2a", 0.3421, 0, 0.9471], ["S", "2a", 0.5021, 0, 0.494], ["S", "2a", 0.6586, 0, 0.0493], ["S", "2a", 0.7388, 0, 0.3467], ["S", "2a", 0.9569, 0, 0.2125]], "relaxed_in": "r²SCAN", "starting_structure": "a calculated one from the Materials Project"}, "ground_state": {"method": "r²SCAN", "program": "dft", "energy_above_hull_meV_per_atom": 32, "band_gap_eV": 0.0, "band_gap_with_spin_orbit_eV": 0.0, "magnetic_order": "antiferromagnetic"}, "notes_on_the_results": {"notes": ["The remaining notes are on the crystal's structure and ground state.", "The ground state's moments on uranium are the spins alone, without the orbital moments that spin–orbit coupling brings. The real moments on uranium, and their order, may be quite different, and in many such metals they vanish.", "In its magnetic order, a distortion shifts atoms by up to 0.02 Å, which is averaged out in the structure that is given."]}, "run_times": {"this_property": ["HSE06 single point with band energies, with its SCF unconverged, 7 runs (48 atoms, 6 k-points, bands at 9 k-points, spin-polarised): 2.8 to 19 min each on 32 vCPUs (AMD EPYC), summing to 85 min.", "HSE06 single point with band energies (48 atoms, 6 k-points, bands at 9 k-points, spin-polarised): 3.9 h on 32 vCPUs (AMD EPYC).", "PBEsol+U single point, with its SCF unconverged, 4 runs (48 atoms, 4 k-points, spin-polarised): 7.3 to 21 min each on 4 vCPUs (AMD EPYC), summing to 55 min.", "PBEsol+U single point, 2 runs (48 atoms, 4 k-points, spin-polarised): 5.8 to 20 min each on 16 vCPUs.", "PBEsol+U single point (48 atoms, 4 k-points, spin-polarised): 61 s on 4 vCPUs (AMD EPYC).", "PBEsol+U search for the lowest filling of the orbitals (48 atoms, 4 k-points, spin-polarised, light settings): 14 min on 16 vCPUs (AMD EPYC).", "Together these used 184 vCPU-hours."]}}